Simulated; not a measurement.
{"formula": "Rb2TiI2Cl4", "space_group": "I4/mmm", "property": "spin–orbit splittings at the band edges", "method": {"name": "r²SCAN with spin–orbit coupling", "program": "dft", "known_error": "In our tests on 11 semiconductors with no atom heavier than tellurium, r²SCAN's split-off energies were typically 5% under the measured ones (in Carrier and Wei, arXiv:cond-mat/0403409), while its gaps are usually too narrow, and its spin splittings have had only one test against measurement (Sakano et al., arXiv:1205.3005)."}, "notes": ["The bands, and so the gap, were made self-consistent with spin–orbit coupling, with no atom moved.", "The crystal has an inversion, which with time reversal keeps every level twofold, so no band's spins are split.", "Coordinates of k are in the reciprocal axes of the conventional cell.", "The remaining notes are on the crystal's structure and ground state.", "The gap of a halide in r²SCAN+rVV10 is typically 25 to 35% too narrow, by our tests.", "With spin–orbit coupling a gap in r²SCAN+rVV10 is usually too narrow, so it needn't be nearer the real one than the gap without."], "structure": {"cell": {"a": 7.419, "c": 10.338}, "sites": [["Rb", "4d", 0, 0.5, 0.25], ["Ti", "2a", 0, 0, 0], ["I", "4e", 0, 0, 0.2691], ["Cl", "8h", 0.2224, 0.2224, 0]], "relaxed_in": "r²SCAN+rVV10", "starting_structure": "a calculated one, made by putting other elements into a structure from the Materials Project or the Crystallography Open Database and relaxing it with the learned potential PET-OMat"}, "values": {"r²SCAN_gap_without_the_coupling_eV": 1.54, "r²SCAN_gap_with_the_coupling_eV": 1.32, "valence_top_at": "Γ", "conduction_bottom_at": "zone-boundary point k = (0.5, 0.5, 0)", "valence_spin_splitting_meV": 0, "valence_spin_splitting_coefficient_α_eV_Å": 0, "conduction_spin_splitting_meV": 0, "conduction_spin_splitting_coefficient_α_eV_Å": 0}, "ground_state": {"method": "r²SCAN+rVV10", "program": "dft", "energy_above_hull_meV_per_atom": 18, "magnetic_order": "none"}, "notes_on_the_results": {"notes": ["Without the coupling, neither edge is a threefold level that lies clear of the other bands, so no split-off energy is given."]}, "run_times": {"this_property": ["r²SCAN single point, 2 runs (9 atoms): 5 s (3×3×3 k-mesh) and 7 s (5×5×5 k-mesh) on 4 vCPUs (AMD EPYC).", "r²SCAN single point with band energies, 2 runs (9 atoms, 3×3×3 k-mesh): 6 s (bands at 15 k-points) and 10 s (bands at 38 k-points) on 4 vCPUs (AMD EPYC).", "r²SCAN+SOC single point with band energies (9 atoms, 3×3×3 k-mesh, with a search for the band edges over many further k-points): 5 s on 16 vCPUs (Intel Xeon).", "Together these used 3.2 vCPU-minutes."]}}